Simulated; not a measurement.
{"formula": "Rb2CeI4Cl2", "space_group": "C2/m", "property": "effective masses", "method": {"name": "r²SCAN+rVV10 without spin–orbit coupling or phonons, as the bare bands' conductivity masses, averaged over each edge's carriers at 300 K", "program": "The DFT code and BoltzTraP2 26.3.1"}, "notes": ["A carrier's mass is the harmonic mean over directions.", "The distance to the next band is the least at one k-point, among the states within 0.1 eV of the edge.", "A density-of-states mass gives the effective density of states at 300 K, and can lie under the conductivity mass where a band isn't parabolic.", "Spin–orbit coupling on its heavy atoms can change the masses markedly.", "Values are capped at 50 mₑ. A heavier mass is only rough, and the interpolation's noise can make it far too light.", "Coordinates of k are in the reciprocal axes of the conventional cell.", "The remaining notes are on the crystal's structure and ground state.", "With spin–orbit coupling a gap in r²SCAN+rVV10 is usually too narrow, so it needn't be nearer the real one than the gap without."], "caution": "Some of these results are doubtful; see the notes after them.", "values": {"electron_mass_mₑ": "over 50", "electron_masses_by_direction_mₑ": {"along c": "over 50", "along b": "over 50", "normal to the bc plane": "over 50"}, "electron_density_of_states_mass_mₑ": 36, "effective_density_of_conduction_states_at_300_K_per_cm3": 5.3e+21, "conduction_bottom_at": "near k = (0.05, 0, −0.36)", "distance_to_the_next_conduction_band_eV": 0.13, "hole_mass_mₑ": 1.9, "hole_masses_by_direction_mₑ": {"along b": 0.77, "at 6° from the normal to the bc plane": 5.5, "at 6° from c": 13}, "hole_density_of_states_mass_mₑ": 4.6, "effective_density_of_valence_states_at_300_K_per_cm3": 2.5e+20, "valence_top_at": "near k = (0.05, 0, −0.36)", "distance_to_the_next_valence_band_eV": 0.01}, "structure": {"cell": {"a": 13.13, "b": 8.295, "c": 6.537, "beta": 98.95}, "sites": [["Rb", "4i", 0.3419, 0, 0.7076], ["Ce", "2a", 0, 0, 0], ["I", "8j", 0.106, 0.2599, 0.7859], ["Cl", "4i", 0.153, 0, 0.3025]], "relaxed_in": "r²SCAN+rVV10", "starting_structure": "a calculated one from the Alexandria database"}, "ground_state": {"method": "r²SCAN+rVV10", "program": "dft", "energy_above_hull_meV_per_atom": 59, "magnetic_order": "none"}, "notes_on_the_results": {"notes": ["Electrons, whose edge lies at a point near k = (0.05, 0, −0.36): 3000 mₑ along c, 5200 along b and 25000 normal to the bc plane, with a harmonic mean of 5300. Their density-of-states mass, with all bands and valleys, is 35.6 mₑ. At the edge's own wavevector, the next band lies 0.18 eV higher. Among the states within 0.1 eV of the edge, that vertical distance falls to about 0.13 eV.", "HSE06 puts the conduction bottom at zone-boundary point k = (0.5, 0.5, 0), so the electrons' masses may differ from these.", "The gap of these bands, 0.96 eV, is well under HSE06's with spin–orbit coupling, 1.64, so their edges may be other states than the real ones, or have other shapes.", "The conduction band may be cerium's 4f, which r²SCAN misplaces.", "The remaining notes are on the crystal's structure and ground state.", "At its size, the gap in r²SCAN+rVV10 is typically 20 to 40% too narrow, by our tests, and can be under half the real one."], "on_the_method": {"known_error": "We have no test on bands as narrow as its electrons', whose masses depend strongly on the functional, and whose real carriers often hop as small polarons."}}, "run_times": {"this_property": ["r²SCAN+rVV10 single point with band energies, 5 runs (9 atoms, 72 k-points): from 13 s (bands at 286 k-points) to 28 s (bands at 265 k-points) on 16 vCPUs, summing to 88 s.", "r²SCAN+rVV10 single point with band energies (9 atoms, 72 k-points, bands at 2 k-points): 25 s on 4 vCPUs (Intel Xeon).", "BoltzTraP2, band interpolation and Boltzmann transport (9 atoms, 11 bands, 574 irreducible k-points): 7 s on 4 vCPUs (AMD EPYC).", "Together these used 26 vCPU-minutes."]}}